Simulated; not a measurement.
{"formula": "BiSc3(BO3)4", "space_group": "R32", "property": "second-order optical susceptibility", "method": {"name": "r²SCAN perturbation theory to third order, for the electrons at low frequency with the ions held", "program": "The DFT code, with our own scripts for the figures over directions", "known_error": "In our tests on 17 crystals with gaps over 1.5 eV in r²SCAN, a main entry was typically 15% from the one measured with infrared light and at worst 3 times it, in NaNO₂, and small entries were far rougher."}, "notes": ["The response has local fields but no excitons, and keeps r²SCAN's own gap, which is about 4.5 eV on its k-mesh, though a mesh can miss the band edges.", "d is half of χ⁽²⁾, in Voigt's notation with x along a and z along c. Symmetry, and Kleinman's at low frequency, gives the entries that aren't listed, and all change sign in the inverted crystal.", "A powder's d is Kurtz and Perry's root mean square over orientations, which ignores phase matching. The largest d is a size, without its sign.", "Miller's ratio is the powder's d over the cube of the mean linear susceptibility.", "The tests that give the known error had no compound of Bi.", "The values leave out spin–orbit coupling.", "The remaining notes are on the crystal's structure and ground state.", "With spin–orbit coupling a gap in r²SCAN is usually too narrow, so it needn't be nearer the real one than the gap without."], "caution": "Some of these results are doubtful; see the notes after them.", "values": {"powder_d_pm_per_V": 3.38, "largest_d_with_pump_and_harmonic_polarised_alike_pm_per_V": 4.9, "light_polarised_for_that_d": "along a", "d_pm_per_V": {"d11": 4.9}, "refractive_indices_for_light_polarised": {"across c": 1.986, "along c": 1.897}, "miller_ratio_pm_per_V": 0.149}, "structure": {"cell": {"a": 9.813, "c": 7.91}, "sites": [["Bi", "3a", 0, 0, 0], ["Sc", "9d", 0.5478, 0, 0], ["B", "3b", 0, 0, 0.5], ["B", "9e", 0.4525, 0, 0.5], ["O", "9e", 0.5921, 0, 0.5], ["O", "9e", 0.8597, 0, 0.5], ["O", "18f", 0.019, 0.2108, 0.179]], "relaxed_in": "r²SCAN", "starting_structure": "a calculated one from the Alexandria database"}, "ground_state": {"method": "r²SCAN", "program": "dft", "energy_above_hull_meV_per_atom": 0, "magnetic_order": "none"}, "notes_on_the_results": {"notes": ["A vibration at Γ is imaginary, at 63i cm⁻¹, so in r²SCAN the crystal would distort, unless zero-point motion or heat holds it. The values are for the structure as it stands.", "The remaining notes are on the crystal's structure and ground state.", "Without spin–orbit coupling, a wide gap in r²SCAN of an oxide of Bi is typically within about 10% of the measured edge of absorption."]}, "run_times": {"this_property": ["r²SCAN DFPT Raman tensors and χ⁽²⁾ with their ground state (20 atoms, 3×3×3 k-mesh, further k-points of its own for the field's response): 24 s on 16 vCPUs (AMD EPYC)."]}}